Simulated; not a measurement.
{"formula": "Na2SmTbSe4", "space_group": "P2/m", "property": "electric field gradients and quadrupole couplings", "method": {"name": "r²SCAN+rVV10", "program": "our DFT code", "known_error": "In our tests on 74 crystals, 83 quadrupole couplings of various elements lay typically 10% from the measured ones, and within 25% four times in five, though small ones can be far off."}, "notes": ["The gradients are for atoms at rest. Vzz is the tensor's principal value of largest size. A coupling is the size of eQVzz/h, for the isotope's tabulated quadrupole moment Q (Stone, IAEA, INDC(NDS)-0833, 2021). A site's number counts its element's sites in the structure's order.", "Any hyperfine field from the 4f moments of Sm and Tb is left out.", "The remaining notes are on the crystal's structure and ground state.", "Sm and Tb are calculated as trivalent, with their 4f electrons held in the core, so those moments and levels are left out. Their PAW files are pslibrary's, regenerated with an added f projector that was set by agreement with VASP.", "Sm's empty 4f level may really lie below the conduction band, and narrow the gap.", "The gap in r²SCAN+rVV10 is usually too narrow, unless a real 4f level lies inside it."], "values": {"sites": {"Na1": {"Vzz_1e21_V_per_m2": -0.055, "asymmetry": 0.23, "Vzz_axis": "at 48° to its shortest bond (to Se)", "isotope": "23Na", "quadrupole_coupling_size_MHz": 0.138, "highest_NQR_line_MHz": 0.07}, "Na2": {"Vzz_1e21_V_per_m2": -0.074, "asymmetry": 0.24, "Vzz_axis": "at 45° to its shortest bond (to Se)", "isotope": "23Na", "quadrupole_coupling_size_MHz": 0.186, "highest_NQR_line_MHz": 0.094}, "Sm": {"Vzz_1e21_V_per_m2": null}, "Tb": {"Vzz_1e21_V_per_m2": null}, "Se1": {"Vzz_1e21_V_per_m2": 0.87, "asymmetry": 0.55}, "Se2": {"Vzz_1e21_V_per_m2": -0.89, "asymmetry": 0.57}}}, "structure": {"cell": {"a": 7.199, "b": 4.156, "c": 7.276, "beta": 109.25}, "sites": [["Na", "1a", 0, 0, 0], ["Na", "1e", 0.5, 0.5, 0], ["Sm", "1f", 0, 0.5, 0.5], ["Tb", "1g", 0.5, 0, 0.5], ["Se", "2m", 0.2491, 0, 0.7366], ["Se", "2n", 0.2587, 0.5, 0.2653]], "relaxed_in": "r²SCAN+rVV10", "starting_structure": "a calculated one from the Alexandria database"}, "ground_state": {"method": "r²SCAN+rVV10", "program": "our DFT code", "energy_above_hull_meV_per_atom": 1, "magnetic_order_without_4f_moments": "none"}, "notes_on_the_results": {"notes": ["In 10²¹ V/m², Vzz comes out as +1.81 (asymmetry 0.30) at Sm and +1.34 (asymmetry 0.23) at Tb. That isn't given as a value, since the 4f electrons are frozen as a round shell, which leaves out their own gradient."]}, "run_times": {"this_property": ["Our DFT code, r²SCAN+rVV10 single point with electric field gradients (8 atoms, 200 k-points): 34 s on 4 vCPUs (Intel Xeon)."]}}